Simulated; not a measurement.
{"formula": "PbN2Cl2", "space_group": "C2/m", "property": "band gap", "method": {"name": "HSE06, without phonons or spin–orbit coupling, but for the values that name the coupling", "program": "dft", "known_error": "In our tests on ten halides of Tl or Pb, HSE06 without spin–orbit coupling missed the measured gap by 0.3 eV on average, either way."}, "notes": ["HSE06's band edges were sought on its k-mesh, at points where the ground state's bands lie at or near their edges, and where its own levels pointed to a narrower gap. So a place that symmetry doesn't fix is usually taken from those bands, and is only rough.", "The change that spin–orbit coupling makes to the gap is from HSE06 made self-consistent with it.", "In our tests on five halides of Tl or Pb, HSE06's gap with the coupling was 0.4 to 1.0 eV narrower than the measured one.", "Coordinates of k are in the reciprocal axes of the conventional cell."], "values": {"band_gap_eV": 3.99, "gap_type": "indirect", "valence_top_at": "near k = (1, 0.33, −0.5)", "conduction_bottom_at": "zone-boundary point k = (0, 0, 0.5)", "least_direct_gap_eV": 4.65, "least_direct_gap_at": "zone-boundary point k = (0, 0, 0.5)", "band_gap_with_spin_orbit_eV": 3.49, "least_direct_gap_with_spin_orbit_eV": 4.15}, "structure": {"cell": {"a": 7.495, "b": 4.347, "c": 8.725, "beta": 99.26}, "sites": [["Pb", "2a", 0, 0, 0], ["N", "4i", 0.0468, 0, 0.458], ["Cl", "4i", 0.3658, 0, 0.1715]], "relaxed_in": "r²SCAN+rVV10", "starting_structure": "a calculated one from the Alexandria database"}, "ground_state": {"method": "r²SCAN+rVV10", "program": "dft", "energy_above_hull_meV_per_atom": 66, "band_gap_eV": 3.37, "band_gap_with_spin_orbit_eV": 2.88, "magnetic_order": "none"}, "run_times": {"this_property": ["HSE06 single point with band energies, 2 runs (5 atoms): 7 s (42 k-points, bands at 6 k-points) and 9 s (30 k-points, bands at 3 k-points) on 16 vCPUs (Intel Xeon).", "HSE06+SOC single point with band energies (5 atoms, 30 k-points, bands at 3 k-points): 37 s on 16 vCPUs (Intel Xeon).", "Together these used 14 vCPU-minutes."]}}